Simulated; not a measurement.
{"formula": "InSb2Te4", "space_group": "Cmcm", "property": "orbital make-up of the electronic states", "method": {"name": "r²SCAN+rVV10, with Löwdin's projections of the states", "program": "our DFT code", "known_error": "In our tests on 61 crystals, our DFT code and VASP agreed within 0.05 eV on a centre and 1 point on a share nine times in ten, but another choice of orbitals often changes a share by 10 to 60% of itself, and typically moves a centre by 0.1 eV, or by 0.3 for an early metal's d and 0.7 for a metal's p."}, "notes": ["Our DFT code projects the states on free atoms' orbitals, made orthogonal by Löwdin's method, and our own script averages over energy, so counts and shares are approximate.", "A shell's centre is the mean energy of the middle 80% of its filled states, over all its element's atoms, and its marks are the means around their 10% and 90% points. Its count includes its share of the bonds, so a formally empty shell has one too.", "Energies are from the Fermi level, and states are counted down to −17 eV. A shell may have gaps between its marks, so its centre is a mean and needn't be a level. Weight in a distant band can pull a mark far out, and the centre too.", "Densities of states are of both spins, and are converged to about 5%, except beside narrow peaks and in dips. Those at the Fermi level are averaged over about 0.1 eV, so beside a steep edge they take in its tail.", "The rest of the states lies in shells that aren't named, such as most elements' outer s, or in no orbital, as between the atoms.", "These states are calculated without spin–orbit coupling, which would split In 5p, Sb 5p and Te 5p."], "caution": "The crystal's structure or ground state is in some doubt; see the notes after the results.", "structure": {"cell": {"a": 4.233, "b": 14.183, "c": 14.919}, "sites": [["In", "4c", 0, 0.0981, 0.25], ["Sb", "8f", 0, 0.3604, 0.062], ["Te", "4a", 0, 0, 0], ["Te", "4c", 0, 0.4534, 0.25], ["Te", "8f", 0, 0.2782, 0.625]], "relaxed_in": "r²SCAN+rVV10", "starting_structure": "a calculated one from the Alexandria database"}, "values": {"filled_shells": {"In 5s": {"electrons_per_atom": 1.5, "centre_eV": -4.55, "lower_mark_eV": -8.0, "upper_mark_eV": -0.6}, "In 5p": {"electrons_per_atom": 1.6, "centre_eV": null, "lower_mark_eV": null, "upper_mark_eV": -1.1}, "Sb 5s": {"electrons_per_atom": 1.9, "centre_eV": -9.02, "lower_mark_eV": -12.5, "upper_mark_eV": -2.1}, "Sb 5p": {"electrons_per_atom": 2.8, "centre_eV": null, "lower_mark_eV": null, "upper_mark_eV": -1.6}, "Te 5s": {"electrons_per_atom": 1.8, "centre_eV": -11.15, "lower_mark_eV": -12.6, "upper_mark_eV": -6.8}, "Te 5p": {"electrons_per_atom": 4.3, "centre_eV": -2.65, "lower_mark_eV": -5.9, "upper_mark_eV": -0.7}}, "states_at_the_fermi_level_per_eV_per_atom": 0.38, "mean_states_per_eV_per_atom_in_ranges_from_the_fermi_level": {"−1.5 to 0 eV": 0.65, "−0.3 to 0 eV": 0.38, "0 to 0.3 eV": 0.36, "0 to 1.5 eV": 0.35}, "shares_at_the_fermi_level_percent": {"Te 5p": 52, "In 5s": 18, "Sb 5p": 15, "Sb 5s": 5, "In 5p": 4, "Te 5s": 3, "the rest": 3}, "states_at_the_fermi_level_per_eV_per_atom_of_its_element": {"In 5s": 0.47, "In 5p": 0.12, "Sb 5s": 0.064, "Sb 5p": 0.2, "Te 5s": 0.02, "Te 5p": 0.35}}, "ground_state": {"method": "r²SCAN+rVV10", "program": "our DFT code", "energy_above_hull_meV_per_atom": 103, "magnetic_order": "none"}, "notes_on_the_results": {"notes": ["Part of In 5p lies far down, among the s bands, which pull its lower mark down to −11.8 eV, and can pull its centre too, which comes out at −4.52 eV, so neither is given as a value.", "Part of Sb 5p lies far down, among the s bands, which pull its lower mark down to −9.5 eV, and can pull its centre too, which comes out at −4.01 eV, so neither is given as a value.", "Within 1.5 eV of the Fermi level the density of states, per eV and atom and averaged over about 0.1 eV, is highest (1.00) at −1.25 eV. Within 1.5 eV of the Fermi level it is lowest (0.089) at +0.55 eV.", "The remaining notes are on the crystal's structure and ground state.", "Another structure of this formula, one from Alexandria in space group R-3m, lies 67 meV per atom below the crystal."]}, "run_times": {"this_property": ["Our DFT code, r²SCAN+rVV10 single point with density of states (14 atoms, 243 k-points, 1,280-point k-mesh for the density of states): 77 s on 16 vCPUs (AMD EPYC)."]}}